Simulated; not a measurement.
{"subject": "Segregation of Cu to the coincidence interface of Ru(0001) with TiN(001)", "series": ["Guests at the coincidence interface of Ru(0001) with TiN(001), in which the guest changes", "Cu at the interfaces of Ru (hcp), in which the other material or the faces that meet changes"], "method": "Plane-wave PAW r²SCAN, at a cutoff of 510 eV, with no spin–orbit coupling, zero-point energy or entropy. The periodic cell has 184 sites and one guest for every 1.01 nm² of the interface, 9.8 Å from its images. Its size is fixed, and its second interface, whose atoms are held, is 12.9 Å away across the Ru. The learned potential PET-MAD proposed forms at the interface from 47 starts. r²SCAN relaxed 8 of those forms, mostly the likeliest to be lowest. The perfect crystal, in a cell of 96 sites, was searched likewise. The starts had the guest both on sites and in holes, and an atom that it replaces goes to the perfect crystal. A guest beside a vacancy wasn't tried, and a large one may lie lower there. Nor was it tried on the sites of the TiN or inside that, where it may lie lower. Relaxations ran to 0.015 eV/Å, looser than the program's default, on 4 k-points with a Gaussian smearing of 0.25 eV. Each energy is a single point on 26 k-points, at a smearing of 0.15 eV, with a search for lower electronic states, extrapolated to no smearing. In those the program solves a few k-points and interpolates to the rest, which isn't its default, and the search's trials take a coarser mesh. The other cells' meshes are about as dense. The other methods are such single points on r²SCAN's lowest structures, scaled to their own volume of Ru: PBEsol (480 eV, lengths × 0.9954) and RPBE (480 eV, lengths × 1.0116). Neighbours are an element's atoms up to 1.25 times as far as its nearest. A segregation energy is a form's energy less that of the guest's lowest form in the perfect crystal, so a negative one means that the interface binds it. Whether the guest would dissolve or precipitate isn't tested.", "known_errors": "In our tests on 6 cases at interfaces, twice the area moved the lowest segregation energy by 0.04 eV on average (8% of the mean size, and at most 0.11 eV), and the change in the work of separation by 0.07 eV on average (8% of the mean size, and at most 0.18 eV). Harder searches on other potentials found a form over 0.05 eV lower, in the bulk or at the interface, in none of 20 random cases, and on the faces in 4 of 20. None of those tests had a compound wire or SiO2. ", "lab_check": "Too few measurements could be compared to pass or fail our segregation energies at interfaces. Against the only one, a loosely measured enthalpy at Al's interface with Al₂O₃, r²SCAN bound the guest too weakly, by 57% of the measured size.", "clean_interface": {"method": "r²SCAN", "surface_cells_of_wire_and_partner": [16, 11], "angle_between_their_shortest_lattice_vectors_deg": 4.3, "wire_strain_percent": 0, "partner_principal_strains_percent": [3.1, -0.2], "wire_thickness_A": 12.9, "partner_thickness_A": 8.6, "wire_atoms_in_a_full_layer": 16, "wire_atoms_added_at_the_interface": 0, "wires_outer_layers": [{"atoms": 16, "spacing_from_the_partners_first_layer_A": 2.24}], "pairs_across_the_interface": {"Ru-N": {"shortest_A": 2.16, "within_2.6_A": {"pairs_per_nm2": 9.9, "mean_A": 2.26}}, "Ru-Ti": {"shortest_A": 2.44, "within_3.67_A": {"pairs_per_nm2": 48.4, "mean_A": 3.01}}}, "work_of_separation_J_m2": 2.11, "work_of_parting_one_layer_within_the_wire_J_m2": 4.99, "found_by": "learned potentials' searches over translations and the number of the wire's atoms, with the lowest forms relaxed in r²SCAN. The orientation and termination were chosen, and the interface was kept sharp."}, "in_the_perfect_crystal": [{"form": "in place of Ru", "r²SCAN": {"site_without_the_guest": {"neighbours": "12 Ru at a mean 2.67 Å", "Voronoi_volume_A3": 13.5}, "guest_to_neighbours_A": {"Ru": [2.65, 2.65, 2.65, 2.65, 2.65, 2.65, 2.71, 2.71, 2.71, 2.71, 2.71, 2.71]}, "guest_Voronoi_volume_A3": 13.6, "largest_move_of_the_host_A": 0.02, "guest_Bader_charge_e": 0.07, "guest_Hirshfeld_moment_muB": 0.0}, "PBEsol": {"guest_Hirshfeld_moment_muB": 0.0}, "RPBE": {"guest_Hirshfeld_moment_muB": 0.0}}], "at_the_interface": [{"form": "in place of Ru, 1.4 Å from the plane", "such_places_per_nm2": 0.99, "r²SCAN": {"site_without_the_guest": {"neighbours": "1 Ti at a mean 2.44 Å, 9 Ru at a mean 2.61 Å and 4 N at a mean 3.31 Å", "Voronoi_volume_A3": 13.2}, "guest_to_neighbours_A": {"Ti": [2.48], "Ru": [2.49, 2.53, 2.54, 2.59, 2.63, 2.63, 2.69, 2.7, 2.71], "N": [3.21, 3.26, 3.31, 3.39]}, "guest_Voronoi_volume_A3": 13.3, "largest_move_of_the_host_A": 0.09, "guest_Bader_charge_e": -0.18, "guest_Hirshfeld_moment_muB": 0.0, "segregation_energy_eV": -1.31}, "PBEsol": {"guest_Hirshfeld_moment_muB": 0.0}, "RPBE": {"guest_Hirshfeld_moment_muB": 0.0}}, {"form": "in place of Ru, 1.4 Å from the plane", "such_places_per_nm2": 0.99, "r²SCAN": {"site_without_the_guest": {"neighbours": "1 Ti at a mean 2.45 Å, 9 Ru at a mean 2.61 Å and 4 N at a mean 3.31 Å", "Voronoi_volume_A3": 13.2}, "guest_to_neighbours_A": {"Ti": [2.48], "Ru": [2.51, 2.51, 2.53, 2.61, 2.64, 2.65, 2.67, 2.69, 2.7], "N": [3.18, 3.27, 3.3, 3.41]}, "guest_Voronoi_volume_A3": 13.3, "largest_move_of_the_host_A": 0.1, "guest_Bader_charge_e": -0.18, "guest_Hirshfeld_moment_muB": 0.0, "segregation_energy_eV": -1.27}}, {"form": "in place of Ru, 1.3 Å from the plane", "such_places_per_nm2": 0.99, "r²SCAN": {"site_without_the_guest": {"neighbours": "9 Ru at a mean 2.63 Å, 1 Ti at a mean 2.51 Å and 3 N at a mean 3.18 Å", "Voronoi_volume_A3": 13.4}, "guest_to_neighbours_A": {"Ru": [2.48, 2.53, 2.55, 2.57, 2.63, 2.67, 2.68, 2.69, 2.76], "Ti": [2.52], "N": [3.0, 3.22, 3.38, 3.6]}, "guest_Voronoi_volume_A3": 13.3, "largest_move_of_the_host_A": 0.16, "guest_Bader_charge_e": -0.13, "guest_Hirshfeld_moment_muB": 0.0, "segregation_energy_eV": -1.13}}, {"form": "in place of Ru, 1.3 Å from the plane", "such_places_per_nm2": 0.99, "r²SCAN": {"site_without_the_guest": {"neighbours": "1 Ti at a mean 2.52 Å, 9 Ru at a mean 2.63 Å and 3 N at a mean 3.14 Å", "Voronoi_volume_A3": 13.4}, "guest_to_neighbours_A": {"Ru": [2.51, 2.53, 2.56, 2.59, 2.61, 2.67, 2.67, 2.71, 2.74], "Ti": [2.53], "N": [2.94, 3.21, 3.39, 3.63]}, "guest_Voronoi_volume_A3": 13.4, "largest_move_of_the_host_A": 0.15, "guest_Bader_charge_e": -0.12, "guest_Hirshfeld_moment_muB": 0.0, "segregation_energy_eV": -1.04}}, {"form": "in place of Ru, 1.1 Å from the plane", "such_places_per_nm2": 0.99, "r²SCAN": {"site_without_the_guest": {"neighbours": "9 Ru at a mean 2.69 Å, 2 N at a mean 2.80 Å and 2 Ti at a mean 2.73 Å", "Voronoi_volume_A3": 13.6}, "guest_to_neighbours_A": {"Ru": [2.54, 2.55, 2.57, 2.59, 2.59, 2.78, 2.82, 2.88, 2.88], "Ti": [2.74, 2.77], "N": [2.75, 2.93]}, "guest_Voronoi_volume_A3": 13.7, "largest_move_of_the_host_A": 0.07, "guest_Bader_charge_e": -0.02, "guest_Hirshfeld_moment_muB": 0.0}}, {"form": "in place of Ru, 1.1 Å from the plane", "such_places_per_nm2": 0.99, "r²SCAN": {"site_without_the_guest": {"neighbours": "9 Ru at a mean 2.69 Å, 2 N at a mean 2.80 Å and 2 Ti at a mean 2.72 Å", "Voronoi_volume_A3": 13.6}, "guest_to_neighbours_A": {"Ru": [2.57, 2.57, 2.57, 2.57, 2.6, 2.8, 2.8, 2.84, 2.9], "Ti": [2.71, 2.79], "N": [2.76, 2.93]}, "guest_Voronoi_volume_A3": 13.8, "largest_move_of_the_host_A": 0.06, "guest_Bader_charge_e": -0.02, "guest_Hirshfeld_moment_muB": 0.0}}, {"form": "in place of Ru, 3.4 Å from the plane (the tightest site)", "such_places_per_nm2": 0.99, "r²SCAN": {"site_without_the_guest": {"neighbours": "12 Ru at a mean 2.65 Å", "Voronoi_volume_A3": 13.1}, "guest_to_neighbours_A": {"Ru": [2.49, 2.51, 2.52, 2.57, 2.58, 2.65, 2.65, 2.7, 2.73, 2.81, 2.81, 2.83]}, "guest_Voronoi_volume_A3": 13.1, "largest_move_of_the_host_A": 0.11, "guest_Bader_charge_e": 0.09, "guest_Hirshfeld_moment_muB": 0.0}}, {"form": "in place of Ru, 3.2 Å from the plane (the roomiest site)", "such_places_per_nm2": 0.99, "r²SCAN": {"site_without_the_guest": {"neighbours": "12 Ru at a mean 2.69 Å", "Voronoi_volume_A3": 13.9}, "guest_to_neighbours_A": {"Ru": [2.64, 2.65, 2.66, 2.7, 2.7, 2.72, 2.72, 2.73, 2.73, 2.73, 2.77, 2.8]}, "guest_Voronoi_volume_A3": 14.1, "largest_move_of_the_host_A": 0.08, "guest_Bader_charge_e": 0.09, "guest_Hirshfeld_moment_muB": 0.0}}], "lowest_form": {"segregation_energy_eV": {"r²SCAN": -1.31, "PBEsol": -1.39, "RPBE": -1.21}, "agreement": "The methods agree on the sign. In r²SCAN, PBEsol and RPBE the interface binds the guest. They span 0.18 eV, or 13% of the largest."}, "cohesion": {"method": "The cell is parted between its two materials by 13 Å of vacuum, with a dipole correction, and relaxed. The change in the work of separation is the guest's energy on the faces less that in its lowest form at the interface (Rice and Wang's measure), so a positive one strengthens it and a negative one embrittles it. This is ideal brittle parting, with no plasticity, and it matters only as far as the guest gathers there. r²SCAN relaxed 5 of the potential's forms on the faces. The two materials stay joined at the cell's second interface.", "lab_check": "This sort missed its lab check, of the sign of a guest's effect on adhesion. With the guest in the lowest form that counted on either face, r²SCAN (in some cases r²SCAN+rVV10) had the right sign in 12 of 13 cases where it lowers a measured adhesion, and in 6 of 11 where it raises one (3 of 11 before we found values on oxides' faces unsound, and stopped counting them). With the guest kept on the wire's face those were 9 of 13 and 9 of 11. Most of the measurements are loose, and a bare face can be far more reactive than a real one.", "doubts": ["Some of these results are doubtful; see the notes after them."], "with_the_guest_on_the_face_of_the_wire": {"form": "in place of Ru, in the outermost plane of the face of Ru", "r²SCAN": {"site_without_the_guest": {"neighbours": "9 Ru at a mean 2.66 Å"}, "guest_to_neighbours_A": {"Ru": [2.66, 2.67, 2.67, 2.7, 2.71, 2.71, 2.72, 2.72, 2.72]}, "largest_move_of_the_host_A": 0.06, "guest_Bader_charge_e": 0.02, "guest_Hirshfeld_moment_muB": 0.0, "change_in_work_function_eV": -0.03}, "PBEsol": {"guest_Hirshfeld_moment_muB": 0.0}, "RPBE": {"guest_Hirshfeld_moment_muB": 0.0}, "change_in_work_of_separation_eV_per_guest": {"r²SCAN": 0.37, "PBEsol": 0.43, "RPBE": 0.29}, "at_this_coverage": {"r²SCAN": {"J_m2": 0.06, "percent_of_the_clean_work": 2.8}}}, "with_the_guest_on_the_face_of_the_other_material": {"form": "added, 1.8 Å beyond the outermost plane of the face of TiN", "r²SCAN": {"guest_to_neighbours_A": {"N": [1.94], "Ti": [2.63, 2.75, 3.2]}, "largest_move_of_the_host_A": 0.11, "guest_Bader_charge_e": -0.17, "guest_Hirshfeld_moment_muB": 0.44, "change_in_work_function_eV": 0.64, "segregation_energy_eV": 1.19}, "PBEsol": {"guest_Hirshfeld_moment_muB": 0.0}, "RPBE": {"guest_Hirshfeld_moment_muB": 0.0}, "change_in_work_of_separation_eV_per_guest": {"r²SCAN": 2.5, "PBEsol": 2.59, "RPBE": 2.15}, "at_this_coverage": {"r²SCAN": {"J_m2": 0.4, "percent_of_the_clean_work": 18.7}}, "agreement": "The methods agree on the sign. In r²SCAN, PBEsol and RPBE it raises the work of this parting, which isn't the easiest. They span 0.44 eV, or 17% of the largest."}, "notes_on_the_results": {"doubts": ["In r²SCAN, on the faces, the final single point has forces of up to 0.30 eV/Å, so the form may lie somewhat lower."]}}, "structure": {"about": "The lowest form at the interface, relaxed in r²SCAN, in Å, from the guest outwards. The interface is normal to z.", "cell": [[-2.704, 9.368, 0.0], [-10.817, 0.0, 0.0], [-0.429, -0.502, 21.452]], "atoms": "Cu 0.00 0.00 0.00; Ti -0.15 0.09 2.47; Ru -1.35 -0.79 -1.93; Ru 0.03 1.55 -2.00; Ru 1.38 -0.77 -1.98; Ru 2.56 -0.06 0.38; Ru -1.24 -2.29 0.37; Ru 1.22 2.31 0.28; Ru -2.66 0.09 0.41; Ru -1.31 2.36 0.06; Ru 1.36 -2.34 0.00; N 2.01 -0.32 2.48; N -0.54 -2.06 2.47; N 0.29 2.22 2.43; N -2.24 0.46 2.50; Ru 2.69 1.55 -1.78; Ru -2.71 1.56 -1.85; Ru -0.02 -3.13 -1.94; Ti 2.37 1.76 2.51; Ti 1.68 -2.52 2.43; Ti -2.63 -1.64 2.54; Ru 0.01 -0.01 -4.04; Ti -1.92 2.70 2.46; Ru -2.69 -3.09 -1.79; Ru -4.03 -0.75 -1.82; Ru 4.06 -0.79 -1.82; Ru 1.37 3.90 -1.84; N -0.13 0.08 4.54; Ru -1.34 3.89 -1.98; Ru 2.75 -3.12 -1.94; Ru -3.99 -2.25 0.25; Ru 4.08 2.19 0.38; Ru 0.11 -4.67 0.21; Ru -4.03 2.45 0.42; Ru 4.04 -2.43 0.41; Ru -2.70 0.00 -3.98; Ru -1.35 -2.35 -3.98; Ru 2.74 0.01 -4.01; Ti 4.09 -0.72 2.51; Ru -1.34 2.33 -4.04; Ru 1.39 2.35 -4.02; Ru 1.37 -2.35 -4.05; Ti -0.91 -4.14 2.51; Ti 0.67 4.28 2.47; Ti 1.97 -0.36 4.58; Ti -0.49 -2.03 4.57; Ti 0.24 2.20 4.57; Ti -4.30 0.88 2.55; Ti -2.22 0.51 4.60; Ru -2.66 -4.52 0.40; N 4.41 1.42 2.52; Ru 2.71 4.53 0.42; N 3.72 -2.84 2.51; Ru -5.32 0.00 0.25; Ru 2.65 -4.65 0.10; N 1.20 -4.60 2.46; N 1.59 -2.47 4.55; N -2.95 -3.81 2.53; N 2.71 4.00 2.53; N -4.67 -1.20 2.56; N 2.33 1.79 4.60; N -2.59 -1.62 4.63; N -3.95 2.99 2.53; N -1.84 2.64 4.57; Ru 4.07 3.88 -1.74; Ru -5.40 1.57 -1.78; Ru -4.07 3.93 -1.79; Ru -4.06 2.34 -3.95; Ru 4.06 2.34 -3.95; Ru -4.06 -2.35 -3.96; Ru 4.09 -2.34 -3.97; Ru 0.03 4.68 -4.04; N 4.06 -0.76 4.61; N -0.87 -4.17 4.60; Ru -1.33 -0.79 -6.14; N 0.61 4.35 4.57; Ru 1.38 -0.79 -6.16; Ru 0.03 1.55 -6.18; N -4.31 0.93 4.63; Ru 5.42 -3.16 -1.79; Ti 4.42 1.40 4.64; Ti 3.69 -2.89 4.60; Ti 1.22 -4.59 4.58; Ti 2.70 3.95 4.62; Ti -0.13 0.12 6.66; Ti -2.96 -3.78 4.64; Ru 2.73 4.67 -3.95; Ti -4.68 -1.19 4.65; Ru 5.41 0.00 -3.96; Ru -2.70 4.67 -4.00; Ti -3.94 3.04 4.62; Ru -2.69 1.55 -6.11; Ru 2.71 1.55 -6.15; Ru 0.02 -3.14 -6.14; N 1.96 -0.34 6.69; N -0.50 -2.03 6.69; N 0.24 2.22 6.69; N -2.22 0.52 6.71; Ti 5.78 -3.27 2.53; Ti 1.59 -2.47 6.67; Ti 2.33 1.76 6.70; Ru -2.69 -3.13 -6.08; Ru -4.05 -0.78 -6.08; Ru 4.05 -0.80 -6.15; Ti -2.59 -1.63 6.75; Ru -1.33 3.89 -6.17; Ru 1.37 3.89 -6.17; Ti -6.04 3.49 2.54; Ru 2.73 -3.14 -6.16; Ti -1.85 2.68 6.69; Ti 4.04 -0.77 6.72; Ti -0.87 -4.15 6.71; Ti 0.61 4.31 6.68; Ti -4.31 0.92 6.74; N 5.78 -3.31 4.63; Ru -5.41 4.68 -3.95; N 3.68 -2.90 6.70; N 4.42 1.36 6.75; N 1.22 -4.59 6.69; N 2.70 3.92 6.72; N -2.96 -3.74 6.76; Ru -4.04 3.90 -6.08; Ru 4.05 3.88 -6.10; Ru -5.41 1.55 -6.08; N -4.67 -1.19 6.77; Ru 0.02 -0.04 -8.32; N -6.03 3.49 4.63; N -3.94 3.07 6.74; Ru -2.66 0.00 -8.19; Ru -1.31 -2.35 -8.22; Ru 1.36 -2.38 -8.30; Ru 5.39 -3.15 -6.13; Ru -1.32 2.30 -8.34; Ru 2.72 0.01 -8.33; N -0.14 0.16 8.79; Ru 1.37 2.35 -8.39; Ti -0.45 -1.99 8.78; Ti 1.96 -0.38 8.79; Ti 0.24 2.22 8.78; Ti -2.17 0.50 8.81; N 1.59 -2.46 8.76; N 2.31 1.72 8.79; N -2.53 -1.58 8.84; N -1.84 2.72 8.79; Ru -4.04 2.34 -8.15; Ru -4.07 -2.36 -8.14; Ti 5.77 -3.29 6.75; Ru 4.05 2.33 -8.28; Ru 4.07 -2.35 -8.30; Ru 0.02 4.67 -8.35; Ti -6.03 3.51 6.74; N 4.01 -0.82 8.81; N -0.84 -4.11 8.81; N 0.61 4.29 8.79; Ru 5.40 -0.01 -8.19; Ru -2.66 4.66 -8.27; N -4.28 0.95 8.86; Ru 2.73 4.67 -8.31; Ti 1.22 -4.54 8.77; Ti 4.35 1.43 8.85; Ti 3.63 -2.93 8.80; Ti 2.65 3.95 8.81; Ti -2.89 -3.79 8.90; Ti -3.88 3.01 8.85; Ti -4.76 -1.13 8.90; Ru 1.33 -0.87 -10.37; Ru 0.00 1.40 -10.51; Ru -1.44 -0.86 -10.52; Ru -2.78 1.51 -10.35; Ru -5.41 4.67 -8.14; Ru -4.03 -0.81 -10.13; Ru -2.71 -3.14 -10.13; Ru 2.72 1.68 -10.55; Ru -0.03 -3.21 -10.55; N 5.71 -3.35 8.84; Ru 2.65 -3.13 -10.37; Ru -1.36 3.78 -10.54; N -6.08 3.48 8.87; Ru 4.11 -0.72 -10.54; Ru 1.34 4.03 -10.51; Ru -5.34 1.54 -10.22; Ru -4.07 3.88 -10.19; Ru 4.22 3.90 -10.40; Ru 5.54 -3.09 -10.50"}, "run_times": ["relaxations with the learned potential PET-MAD, which propose the guest's sites, 3 runs (96 to 184 atoms): 105 to 258 s each on 16 vCPUs (AMD EPYC, Intel Xeon).", "r²SCAN relaxation, 3 runs (96 to 97 atoms): 80 to 276 s each on 8 vCPUs (AMD EPYC).", "r²SCAN single point, with a search for lower electronic states, in the DFT code, 2 runs (96 atoms): 664 to 1,119 s each on 8 vCPUs (AMD EPYC).", "PBEsol stresses of the perfect crystal, for its lattice, in the DFT code (2 atoms): 13 s on 16 vCPUs (AMD EPYC).", "PBEsol single point, with a search for lower electronic states, in the DFT code, 2 runs (96 atoms): 550 to 578 s each on 8 vCPUs (AMD EPYC).", "RPBE stresses of the perfect crystal, for its lattice, in the DFT code (2 atoms): 13 s on 16 vCPUs (AMD EPYC).", "RPBE single point, with a search for lower electronic states, in the DFT code, 2 runs (96 atoms): 554 to 588 s each on 8 vCPUs (AMD EPYC, Intel Xeon).", "r²SCAN relaxation, 14 runs (184 to 185 atoms): 214 to 820 s each on 16 vCPUs (AMD EPYC, Intel Xeon).", "r²SCAN single point, with a search for lower electronic states, in the DFT code, 9 runs (184 atoms): 1,144 to 2,084 s each on 16 vCPUs (AMD EPYC, Intel Xeon).", "PBEsol single point, with a search for lower electronic states, in the DFT code, 5 runs (184 to 185 atoms): 29 to 40 s each on one H200.", "RPBE single point, with a search for lower electronic states, in the DFT code, 5 runs (184 to 185 atoms): 30 to 44 s each on one H200.", "r²SCAN relaxation, 3 runs (184 to 185 atoms): 19 to 24 s each on one H200.", "r²SCAN single point, with a search for lower electronic states, in the DFT code, 3 runs (184 to 185 atoms): 73 to 178 s each on one H200."]}